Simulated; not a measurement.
{"formula": "YN", "space_group": "Fm-3m", "property": "a structure, formation energy and energy above competing phases from up to four learned potentials", "method": {"name": "a look by learned potentials, starting from the crystal as relaxed in r²SCAN", "program": "UPET 0.3.1; MACE 0.3.16; ASE 3.30", "run_in": "the learned potential PET-MAD", "as_run": ["Learned potentials relaxed the crystal again, with its symmetry kept, so the structure and all values here come from their relaxations and not from DFT's. They give no moments and no gap. This is PET-MAD's structure."], "in_general": "Up to four learned potentials, and not DFT, relax the crystal, its elements and its likeliest competing phases: PET-MAD 1.6 and PET-OMATPES, which learned r²SCAN, and PET-OMat and MACE-MPA-0, which learned PBE. The first that suits it gives the values. None has dispersion or tells magnetic orders apart. For nine in ten dense, nonmagnetic crystals, volume was within 1% of r²SCAN's, and energy above competing phases within 25 meV per atom. ASE relaxes each structure, and our own scripts compare their energies. A gas is taken as a solid, with a fixed correction to r²SCAN's gas in the potentials that learned that functional."}, "notes": ["potential | learned from | space group | volume (Å³ per atom) | formation energy (eV per atom) | height above the lowest mixture (meV per atom)", "Fixed settings of the potentials' relaxations of a crystal and its competing phases, unless a run says otherwise: BFGS moves the atoms and the cell together, in steps of up to 0.15 Å, until the forces are under 0.003 eV/Å or ten energies in a row lie within 0.04 meV per atom. It stops after 300 steps, or fewer in a cell of over 20 atoms, and has then settled only if its energy moved by under 2 meV per atom in the last fifth of those steps."], "structure": {"cell": {"a": 4.896}, "sites": [["Y", "4a", 0, 0, 0], ["N", "4b", 0.5, 0.5, 0.5]], "relaxed_in": "r²SCAN", "starting_structure": "a measured one from the Crystallography Open Database"}, "values": {"volume_in_a_learned_potential_at_its_own_relaxed_structure_in_Å³_per_atom": 14.77, "formation_energy_in_a_learned_potential_at_its_own_relaxed_structures_in_eV_per_atom": -1.98, "energy_above_competing_phases_in_a_learned_potential_at_its_own_relaxed_structures_in_meV_per_atom": -357}, "notes_on_the_results": {"notes": ["Learned potentials relaxed the crystal again, with its symmetry kept, so the structure and all values here come from their relaxations and not from DFT's. They give no moments and no gap. This is PET-MAD's structure.", "Relaxed YN: space group Fm-3m, 2 atoms in the primitive cell, 14.77 Å³ per atom, 5.78 g/cm³", "{\"group\": \"Fm-3m\", \"cell\": {\"a\": 4.907}, \"sites\": [[\"Y\", \"4a\", 0, 0, 0], [\"N\", \"4b\", 0.5, 0.5, 0.5]]}", "Neighbours: Y has 6 N at 2.45 Å and 12 Y at 3.47 Å [YN₆ octahedron]. N has 6 Y at 2.45 Å.", "PET-MAD | r²SCAN | Fm-3m | 14.77 | −1.980 | −357", "PET-OMATPES | r²SCAN | Fm-3m | 14.67 | −1.979 | −347", "PET-OMat | PBE | Fm-3m | 14.74 | −1.730 | −289", "MACE-MPA-0 | PBE | Fm-3m | 14.84 | −1.691 | −278", "Each potential's energies are on its own scale. It relaxed the elements too, and the listed phase that was likeliest to compete: one compound of another formula. In PET-MAD the energy above these competing phases is −357 meV per atom, which is the height above the mixture.", "In each potential, the lowest mixture is 92% Y₆N₅ (from Alexandria, space group C2/m) and 8% elemental N (based on a solid in space group Pa-3, relaxed from P2_13), by atoms.", "Relaxing the crystal took 2 steps in PET-MAD, 2 steps in PET-OMATPES (from PET-MAD's result), 2 steps in PET-OMat and 2 steps in MACE-MPA-0."]}, "run_times": {"this_calculation": ["The learned potentials MACE-MPA-0, PET-MAD, PET-OMat and PET-OMATPES, relaxation in each, 6 runs: from 15 s (2 atoms) to 23 s (11 atoms) on 4 vCPUs, summing to 1.9 min."]}}